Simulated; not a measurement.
{"formula": "Cr2Al3", "space_group": "P4_132", "property": "relaxed structure and formation energy", "method": {"name": "r²SCAN", "program": "dft", "known_error": "On magnetic metals in our tests, it missed measured formation enthalpies by 0.08 eV per atom and volumes by 2% on average. Its competing phases and elements may have used any of our builds. Put on one zero, their energies agreed within 0.13 meV per atom in nine of ten, but about one magnetic run in fifty ended in another state."}, "notes": ["A learned potential took the relaxation's first steps, and DFT finished it. No distortion of lower symmetry was looked for, except any that an order of spins or orbitals brings, so the crystal may be unstable against one.", "The hull is built from a list of measured and predicted phases of these elements, in the same method. Most of those were relaxed by a learned potential and then loosely by DFT, which in a few left the potential's cell as it was.", "In our tests the cohesive energies of 22 transition metals missed by 0.4 eV per atom on average, and a compound carries its elements' errors in proportion.", "The states at the Fermi level are averaged over about 0.1 eV.", "The formation energy is relative to antiferromagnetic bcc Cr and fcc Al.", "Our list of phases has no other structure of this formula, so none was compared.", "r²SCAN puts the magnetic metals Cr, Fe and Co too low in energy beside many of their compounds, so one that has been made can seem unstable, most of all where that element is among its competing phases. In our tests, the formation energies of CoSb, Co₂P, Zr₂Co, HfCo₂, FeGe, FeSi and Cr₃Si lay about 0.1 to 0.2 eV per atom above measured ones, but those of Pt's alloys with Cr or Fe (CrPt₃, FePt, FePt₃ and Fe₃Pt) lay about as far below.", "r²SCAN can give a metal moments that are too large, or that the real one lacks, and can choose the wrong order."], "values": {"formation_energy_eV_per_atom": -0.128, "energy_above_hull_meV_per_atom": 91, "cohesive_energy_eV_per_atom": 3.68, "band_gap_eV": 0.0, "states_at_fermi_level_per_eV_per_atom": 0.33, "unenhanced_sommerfeld_coefficient_mJ_per_K2_per_mol_of_atoms": 0.77, "density_g_per_cm3": 4.23, "volume_Å3_per_atom": 14.5, "magnetic_order": "antiferromagnetic", "kind_of_order_is_decided_in_this_method": true, "net_moment_μB_per_formula_unit": 0.0, "dimensions_of_bonding": 3, "is_polar": false, "nearest_neighbours_Å": {"Cr–Cr": 2.46, "Cr–Al": 2.73}, "neighbours": {"Cr": "3 Cr at 2.46 Å and 9 Al (3 at 2.73, 3 at 2.74 and 3 at 2.82 Å) [icosahedron]", "Al": "6 Cr (2 at 2.73, 2 at 2.74 and 2 at 2.82 Å) and 6 Al (2 at 2.76 and 4 at 2.79 Å)"}, "lowest_mixture_of_other_formulas": [{"formula": "CrAl", "space_group": "Pm-3m", "share_of_atoms": 0.6, "formation_energy_eV_per_atom": -0.232, "structure_is_by_analogy": true}, {"formula": "CrAl3", "space_group": "I4/mmm", "share_of_atoms": 0.4, "formation_energy_eV_per_atom": -0.201, "structure_is_from": "the Materials Project"}], "energy_above_that_mixture_meV_per_atom": 91}, "measured": ["Measured on Cr0.4Al0.6 (alloy): formation enthalpy -3.6 kcal/mol."], "structure": {"cell": {"a": 6.62}, "sites": [["Cr", "8c", 0.0689, 0.0689, 0.0689], ["Al", "12d", 0.125, 0.2046, 0.4546]], "relaxed_in": "r²SCAN", "before_relaxation": {"source": "a guess, made by putting other elements into another crystal's structure, and relaxing or resizing it with learned potentials", "space_group": "P4_132", "cell": {"a": 6.507}, "sites": [["Cr", "8c", 0.0683, 0.0683, 0.0683], ["Al", "12d", 0.125, 0.2023, 0.4523]]}}, "notes_on_the_results": {"notes": ["The relaxed crystal is itself among the listed phases, one built by analogy with a form of Mn₂Al₃."]}, "run_times": {"relaxation_and_ground_state": ["The learned potential PET-OMat, first guess at the structure, which DFT may not use (20 atoms): 10 s on 4 vCPUs (AMD EPYC).", "r²SCAN single point, 5 runs (20 atoms): from 10 s (256 k-points, light settings) to 17 s (128 k-points, spin-polarised, light settings) on 4 vCPUs (AMD EPYC), summing to 73 s.", "r²SCAN single point, 30 runs (spin-polarised): from 9 s to 70 s (both of those: 20 atoms, 256 k-points, light settings) on 16 vCPUs (AMD EPYC), summing to 14 min.", "r²SCAN relaxation, 6 runs (20 atoms, 128 k-points, spin-polarised): from 14 s (6 steps) to 47 s (8 steps) on 16 vCPUs (AMD EPYC), summing to 2.3 min.", "r²SCAN single point (20 atoms, 256 k-points, spin-polarised, light settings): 2.2 min on 16 vCPUs (Intel Xeon).", "r²SCAN single point with band energies (20 atoms, 500 k-points, bands at 58 k-points, spin-polarised): 37 s on 16 vCPUs (AMD EPYC).", "Together these used 5.1 vCPU-hours."]}}